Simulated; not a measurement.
{"formula": "BaMg2PtAg", "space_group": "I4mm", "property": "electric field gradients and quadrupole couplings", "method": {"name": "r²SCAN", "program": "dft", "known_error": "These runs use's own PAW data, which differ from the ground state's."}, "notes": ["The gradients are for atoms at rest. Vzz is the tensor's principal value of largest size. A coupling is the size of eQVzz/h, for the isotope's tabulated quadrupole moment Q (Stone, IAEA, INDC(NDS)-0833, 2021).", "Spin–orbit coupling is left out, which can move the gradients at and beside Pt. In our tests it moved some heavy elements' by next to nothing, and Bi's in Bi₂Se₃ by over half.", "We haven't compared a gradient at Pt with measurement, so the known error doesn't cover it."], "caution": "Some of these results are doubtful; see the notes after them.", "structure": {"cell": {"a": 4.459, "c": 12.334}, "sites": [["Ba", "2a", 0, 0, 0], ["Mg", "4b", 0, 0.5, 0.2365], ["Pt", "2a", 0, 0, 0.6146], ["Ag", "2a", 0, 0, 0.3843]], "relaxed_in": "r²SCAN", "starting_structure": "a calculated one from the Open Quantum Materials Database"}, "values": {"sites": {"Ba": {"Vzz_1e21_V_per_m2": 5.31, "asymmetry": 0.0, "isotope": "137Ba", "quadrupole_coupling_size_MHz": 30.3, "highest_NQR_line_MHz": 15.1}, "Mg": {"Vzz_1e21_V_per_m2": -1.22, "asymmetry": 0.24, "isotope": "25Mg", "quadrupole_coupling_size_MHz": 5.88, "highest_NQR_line_MHz": 1.75}, "Pt": {"Vzz_1e21_V_per_m2": -16.0, "asymmetry": 0.0, "Vzz_axis": "along c (towards a neighbouring Ag)"}, "Ag": {"Vzz_1e21_V_per_m2": -10.3, "asymmetry": 0.0}}}, "ground_state": {"method": "r²SCAN", "program": "dft", "energy_above_hull_meV_per_atom": 45, "magnetic_order": "none"}, "notes_on_the_results": {"notes": ["By Löwdin's projections in the DFT code, Pt's d orbitals hold 9.42 electrons, and dxy + dx²−y² − (dxz + dyz)/2 − dz² is +0.02, with z along the axis of Vzz. These counts move charge from anions to cations, so they compare only between sites with like neighbours, and to about 0.03 electron. A positive imbalance makes Vzz more positive, but uneven p orbitals, which aren't counted, often outweigh it.", "The gradient at Pt is what is left of large parts that cancel.", "At Ba, Mg and Ag, a coarser mesh of k-points may change the gradient by up to a quarter, or by 0.04 × 10²¹ V/m² where it is small."]}, "run_times": {"this_property": ["r²SCAN single point with electric field gradients (5 atoms, 3,200 k-points): 98 s on 4 vCPUs (Intel Xeon).", "r²SCAN single point with electric field gradients on a coarser k-mesh as a check (5 atoms, 1,600 k-points): 42 s on 4 vCPUs (Intel Xeon).", "r²SCAN single point (5 atoms, 800 k-points): 19 s on 4 vCPUs (AMD EPYC).", "Together these used 11 vCPU-minutes."]}}